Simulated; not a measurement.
{"material": "amorphous Al₇₄Sr₁₅Zr₁₁ oxide", "nominal_atomic_percent": {"Al": 29.84, "O": 59.68, "Sr": 6.05, "Zr": 4.44}, "how_its_cells_were_made": "The learned potential PET-MAD-S 1.6 cooled 6 melts of about 100 atoms (starting temperature 3200 to 3700 K) at 71 to 80 K/ps, with its pressure corrected to DFT's, to 45% of their starting temperature, and then to 300 K in a few ps. VASP, in r²SCAN+rVV10 without spin, then relaxed each glass's atoms and volume at 0 K. Springs kept the hot anions from pairing. So fast a quench leaves more disorder than a real glass has, and the composition may really crystallise or unmix.", "cell": "Number 4 of 6. One cell's values scatter about the glass's.", "atoms_in_the_cell": {"Al": 30, "O": 61, "Sr": 6, "Zr": 5}, "structure": {"method": "A learned potential's quench, last relaxed in r²SCAN+rVV10 by our DFT code.", "cubic_cell_side_angstrom": 10.944, "positions_angstrom": {"Al": [[5.56, 1.85, 10.6], [3.06, 5.98, 3.66], [3.49, 6.87, 9.58], [3.43, 1.06, 1.3], [2.96, 9.51, 10.91], [7.29, 10.17, 4.84], [8.28, 9.41, 7.53], [8.87, 10.31, 1.93], [9.74, 7.33, 2.08], [9.31, 9.39, 10.29], [0.53, 10.74, 1.14], [0.12, 6.3, 10.28], [3.03, 2.79, 6.93], [4.88, 9.61, 6.48], [7.9, 2.98, 7.32], [2.28, 9.77, 5.65], [0.52, 7.16, 4.76], [6.83, 1.06, 2.45], [2.24, 8.88, 2.87], [7.43, 5.14, 2.86], [6.01, 0.41, 8.14], [5.2, 6.13, 0.97], [8.49, 7.04, 9.18], [2.68, 0.21, 8.27], [3.49, 6.85, 6.52], [9.66, 3.98, 9.78], [4.54, 0.96, 4.47], [1.28, 4.76, 5.57], [10.21, 4.63, 1.46], [7.12, 3.66, 0.47]], "O": [[10.9, 6.34, 1.12], [8.34, 9.69, 3.56], [3.93, 2.19, 0.07], [3.92, 2.24, 5.5], [8.69, 10.17, 5.96], [1.69, 9.27, 1.2], [4.08, 4.01, 7.64], [6.72, 1.73, 7.32], [5.99, 7.69, 1.41], [10.56, 10.43, 2.57], [9.95, 10.79, 0.24], [7.01, 6.12, 9.55], [6.45, 2.18, 1.17], [4.11, 8.3, 10.37], [1.64, 10.08, 4.02], [7.6, 8.79, 9.89], [10.76, 5.58, 5.1], [8.53, 7.66, 7.51], [8.83, 3.87, 0.41], [4.35, 6.61, 8.04], [1.39, 3.23, 6.34], [6.31, 0.66, 4.16], [1.86, 7.27, 3.57], [6.78, 6.18, 4.07], [6.11, 0.37, 9.87], [1.76, 6.65, 9.6], [6.46, 4.98, 1.38], [0.24, 4.29, 10.7], [4.23, 6.06, 2.41], [10.24, 7.88, 3.68], [6.94, 4.51, 7.14], [1.69, 1.08, 1.32], [2.45, 1.92, 8.37], [8.97, 5.73, 2.39], [6.97, 10.48, 1.49], [6.52, 9.84, 7.38], [10.1, 7.84, 9.89], [9.52, 10.09, 8.57], [8.56, 1.17, 2.61], [1.6, 10.74, 6.94], [4.33, 5.56, 10.47], [3.96, 8.81, 3.0], [3.92, 10.53, 5.27], [2.08, 10.15, 9.57], [4.26, 6.47, 4.96], [10.58, 3.47, 2.77], [3.36, 8.59, 6.59], [7.46, 3.55, 3.58], [4.35, 10.85, 7.81], [9.12, 2.88, 8.6], [1.89, 6.25, 6.32], [10.51, 1.07, 4.76], [9.69, 5.62, 9.17], [9.03, 8.64, 1.18], [0.57, 8.65, 5.75], [6.24, 3.36, 9.9], [2.35, 4.5, 4.15], [4.2, 10.52, 0.69], [6.01, 8.94, 5.1], [4.0, 1.42, 2.89], [8.94, 3.05, 5.9]], "Sr": [[1.66, 2.1, 3.71], [2.49, 3.71, 9.99], [0.65, 8.62, 8.13], [5.45, 4.11, 5.16], [8.55, 5.93, 5.85], [10.64, 1.44, 7.22]], "Zr": [[9.26, 2.54, 3.94], [10.31, 9.94, 4.48], [5.46, 7.71, 3.52], [6.04, 9.36, 0.13], [5.68, 4.98, 8.66]]}}, "density": {"method": "The volume that VASP's r²SCAN+rVV10 gave after the learned potential's quench.", "known_error": "It was 4% from the measured density (root mean square) in 45 oxide glasses and dense films.", "g_per_cm3": 3.51}, "thermal_conductivity": {"method": "Calculated by the harmonic theory of Allen and Feldman, in r²SCAN+rVV10 without spin, by our plane-wave PAW DFT code. That relaxed the cell's atoms again at its volume, to 0.003 eV/Å, and found its force constants by perturbation theory, at 500 eV and Γ. They were interpolated to 4×4×4 wavevectors, with the long-ranged forces of the Born charges. A mode's diffusivity sums its couplings to the others by the heat flux, and we gave that sum's delta function a Gaussian's standard deviation of 1.3 meV, which is four spacings of the lower half of the modes. The modes have Bose–Einstein statistics, and the structure is frozen at every temperature. Anharmonicity, the long free paths of sound waves, any electrons' heat and a film's interfaces are left out.", "known_error": "It usually reads low, and it failed its check on films. For about 55 bulk oxide glasses at room temperature, it gave a median 0.8 of the measured value, and 0.65 to 1.1 for eight in ten. About a quarter of those were measured as diffusivities, which we multiplied by our own heat capacities. For 19 oxide and nitride films the median was 0.8 too, but that range was 0.5 to 1.6, and it predicted the changes between one laboratory's films no better than assuming none. In–Zn and In–Ga–Zn oxides read 0.45 to 0.75, and no oxide of Hf or Zr could be checked. Other temperatures are nearly unchecked, and the cold values can be much lower still, as Si₃N₄'s was at 100 K.", "at_300_k_w_per_m_k": 0.943, "along_x_y_and_z_at_300_k_w_per_m_k": [0.939, 0.891, 0.998], "by_temperature_w_per_m_k": {"100 K": 0.43, "150 K": 0.624, "200 K": 0.765, "250 K": 0.868, "300 K": 0.943, "400 K": 1.04, "500 K": 1.1, "600 K": 1.13}}, "dielectric_response": {"method": "Perturbation theory in r²SCAN+rVV10 by our DFT code, on a shifted 2×2×2 mesh, with the ions' part from the harmonic modes at Γ. One soft mode can dominate that part in a cell.", "known_error": "These weren't themselves checked against measurements. In 356 oxide cells both constants were a median 2% above those of a method in VASP, whose static constant erred by about 25% against measured oxides. That one was 1.6 to 1.8 times too high for five of nine films with much La or Zr, and only 0.4 to 0.6 of the four highest measured constants, those of Nb₂O₅, SrTa₂O₆, LaLuO₃ and a bismuth borate.", "electronic_dielectric_constant": 2.95, "static_dielectric_constant": 9.72, "mean_born_charges_e": {"Al": 2.67, "O": -1.93, "Sr": 2.47, "Zr": 4.57}}, "run_times": ["r²SCAN+rVV10 relaxation, perturbation theory with a field and Allen–Feldman sums in our DFT code (102 atoms): 402 s on 16 vCPUs (AMD EPYC)."]}